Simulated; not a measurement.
{"formula": "Ca2AuSn", "space_group": "Amm2", "property": "plasma frequency and Fermi velocity", "method": {"name": "r²SCAN", "program": "The DFT code and BoltzTraP2 26.3.1", "known_error": "In our tests on 28 metals, its plasma frequencies missed the measured ones by 13% in the median and were mostly too high, most of all in the magnets Fe and FeSn, at 1.7 and 2.6 times the measured."}, "notes": ["BoltzTraP2 interpolated the bands from 318 irreducible k-points. The sums over the Fermi surface are at 300 K, without spin–orbit coupling. The plasma frequency is Drude's, unscreened. All electrons are taken to have one mean free path λ, which isn't calculated. Correlations that make electrons heavier are left out."], "caution": "The crystal's structure or ground state is in some doubt; see the notes after the results.", "structure": {"cell": {"a": 4.806, "b": 3.844, "c": 11.728}, "sites": [["Ca", "2a", 0, 0, 0], ["Ca", "2b", 0.5, 0, 0.2935], ["Au", "2a", 0, 0, 0.727], ["Sn", "2b", 0.5, 0, 0.5721]], "relaxed_in": "r²SCAN", "starting_structure": "a calculated one from the Open Quantum Materials Database"}, "values": {"plasma_frequency_eV": 3.3, "rms_fermi_velocity_1e5_m_per_s": 5.74, "resistivity_times_mean_free_path_1e-16_ohm_m2": 29.3, "lowest_plasma_frequency_eV": 2.04, "highest_plasma_frequency_eV": 4.91, "resistivity_times_mean_free_path_along_best_axis_1e-16_ohm_m2": 16.3, "resistivity_times_mean_free_path_along_worst_axis_1e-16_ohm_m2": 49.1}, "ground_state": {"method": "r²SCAN", "program": "dft", "energy_above_hull_meV_per_atom": 59, "magnetic_order": "none"}, "notes_on_the_results": {"notes": ["The plasma frequency is 4.91 eV along b, 2.08 along c and 2.04 along a, with a root mean square of 3.30. On their own k-mesh, these sums have 0.34 states per eV and atom at the Fermi level.", "The resistivity times λ is 16.3 × 10⁻¹⁶ Ω m² along b, 48.2 along c and 49.1 along a, with a harmonic mean of 29.3.", "The remaining notes are on the crystal's structure and ground state.", "Another structure of this formula, one from Alexandria in space group P4/mmm, lies 23 meV per atom below the crystal."]}, "run_times": {"this_property": ["r²SCAN single point with band energies, 3 runs (4 atoms, 420 k-points): from 19 s (bands at 122 k-points) to 41 s (bands at 320 k-points) on 4 vCPUs (Intel Xeon), summing to 81 s.", "BoltzTraP2, band interpolation and Boltzmann transport, 2 runs (4 atoms, 4 bands): 9 s (122 irreducible k-points) and 11 s (318 irreducible k-points) on 4 vCPUs (AMD EPYC).", "Together these used 6.7 vCPU-minutes."]}}